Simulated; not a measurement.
{"formula": "Sc4MoSi3", "space_group": "I4/mcm", "property": "optical response and colour of a metal", "method": {"name": "r²SCAN", "program": "dft", "known_error": "In our tests on 21 metals, its reflectance near 633 nm missed the measured one by 4 percentage points in the median, but by 19 to 28 in copper, TiN and AuAl₂, and in an earlier test by 38 in VN."}, "notes": ["The spectrum is that of independent particles, without local fields or spin–orbit coupling. The free electrons' damping isn't calculated, but taken as 0.1 eV. The transitions between bands are smeared by 0.1 eV, and their lifetimes, which would smooth peaks and dips, are left out.", "A reflectance is a flat surface's at normal incidence, and the colour is that of its mirror reflection in daylight. They and ε are means over polarisations. The film is free-standing and has that mean ε, and the sunlight is AM1.5G. The sphere is far smaller than the wavelength, and a value for a range is a mean over photon energy.", "The lowest plasmon is taken as the first energy at which ε₁ rises through zero with an ε₂ under 2, or under 5 if that zero is sharp. The strongest peak of energy loss can lie far higher. Over 8 eV ε₁ often grazes zero, so the plasmon can be many eV wide, and another zero could have counted. Its energy hasn't been tested against measurement."], "structure": {"cell": {"a": 10.407, "c": 5.254}, "sites": [["Sc", "16k", 0.0814, 0.2207, 0], ["Mo", "4b", 0, 0.5, 0.25], ["Si", "4a", 0, 0, 0.25], ["Si", "8h", 0.1525, 0.6525, 0]], "relaxed_in": "r²SCAN", "starting_structure": "a guess, made by putting other elements into another crystal's structure, and relaxing or resizing it with learned potentials"}, "values": {"unscreened_plasma_energy_of_free_electrons_eV": 2.44, "least_unscreened_plasma_energy_over_polarisations_eV": 2.28, "polarisation_of_plasmon_and_onset": "along c", "lowest_plasmon_eV": 16.85, "interband_onset_eV": null, "reflectance_percent": {"450 nm": 46, "550 nm": 46, "633 nm": 47, "650 nm": 47}, "permittivity_at_633_nm": {"ε1": 5.7, "ε2": 17}, "interband_ε2": {"0.5 eV": 57, "0.75 eV": 42, "1 eV": 25, "1.25 eV": 17, "1.5 eV": 17, "2 eV": 17, "3 eV": 16, "5 eV": 8.2}, "colour_CIELAB": {"L*": 74, "a*": 2, "b*": 0, "C*": 2}, "sunlight_absorbed_by_an_opaque_piece_percent": 49, "daylight_through_a_10_nm_film_percent": 28, "width_of_hyperbolic_range_eV": 0.0, "absorption_of_a_small_sphere_in_water_um2_per_um3": {"400 to 700 nm": 14, "700 to 1350 nm": 6.6}, "mean_interband_ε2_from_800_to_2500_nm": 29}, "ground_state": {"method": "r²SCAN", "program": "dft", "energy_above_hull_meV_per_atom": 15, "magnetic_order": "none"}, "notes_on_the_results": {"notes": ["The free electrons' plasma energy is 2.44 eV (2.3 across c and 2.7 along c). The plasmon is given for light polarised along c, where the crystal conducts best. That polarisation's ε₁ first rises through zero at 1.10 eV, but with an ε₂ of 26 that is too damped to count as a plasmon. The lowest zero that is sharp, or has little loss, is the plasmon at 16.85 eV.", "For light polarised along c, the ε₂ of the transitions between bands is already over 1 at 0.3 eV, the lowest energy that is looked at, so no onset is given. A clear window, in which it stays under 1 just above the plasmon, is looked for only where the plasmon lies under 5 eV.", "The absorption of a small sphere of it in water has no strong, clear peak between 0.5 and 5 eV, but rises to 54 μm² per μm³ by 5 eV. The sphere's plasmon needs ε₁ near −3.5 and a small ε₂.", "From 4.42 eV to 5.27 eV, ε₁ is negative for one polarisation and positive for another, and that is the widest of several such stretches. But to count as hyperbolic it has to be larger in size than ε₂ in both, and no such range is 0.05 eV wide. Within that stretch it comes nearest at 5.00 eV, where ε is 0.90 + 8.2i across c and −0.88 + 8.1i along c."]}, "run_times": {"this_property": ["r²SCAN single point with independent-particle optics (16 atoms, 256 k-points, 128-point k-mesh for the optics, 206 bands, k·p interpolation between the k-points): 2.4 min on 4 vCPUs (AMD EPYC)."]}}